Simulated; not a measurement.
{"formula": "Mn(SeO4)2", "space_group": "C2/m", "property": "magnetocrystalline anisotropy and orbital moments", "method": {"name": "r²SCAN with spin–orbit coupling, in the projected form, by second variation", "program": "dft", "known_error": "On insulators with first-row d³ or high-spin d⁵ ions in our tests, it missed the measured anisotropy by up to 0.35 meV per magnetic atom. On eight of those in the DFT code, second variation missed by up to 0.13 meV, which was half of that crystal's measured value, and gave the wrong sign for one with a tiny anisotropy. r²SCAN has no unique form for spins that can tilt. On 60 random magnets with small cells, in the DFT code but with older PAW data and coarser k-meshes, the spin–orbit part in its multicollinear form, which we trust less, differed from the projected form's by a median of 21%, and had the other sign for 6. In the projected form, second variation came within 10% of self-consistent runs for 56 of the 58 of those that had both."}, "notes": ["The anisotropy is for 0 K, and includes the dipolar energy. We haven't tested the orbital moments against measurements.", "The remaining notes are on the crystal's structure and ground state.", "Without a U, the gap in r²SCAN+rVV10 of a compound with moments on an open d shell can be several times too narrow.", "r²SCAN+rVV10 can choose the wrong magnetic order, or give one to a crystal that really has none."], "caution": "Some of these results are doubtful; see the notes after them.", "values": {"anisotropy_constant_MJ_per_m3": 0.14, "anisotropy_energy_meV_per_magnetic_atom": 0.13, "easy_axis": "b", "hard_axis": "[−0.27 0 1]", "direction_is_clear_of_the_known_error": false, "orbital_moments_μB": {"spins along b": {"Mn": -0.016}, "spins along [0.77 0 1]": {"Mn": -0.012}}}, "structure": {"cell": {"a": 9.315, "b": 6.88, "c": 4.669, "beta": 99.77}, "sites": [["Mn", "2a", 0, 0, 0], ["Se", "4i", 0.2017, 0, 0.6599], ["O", "4i", 0.1675, 0, 0.2967], ["O", "4i", 0.373, 0, 0.7568], ["O", "8j", 0.1035, 0.1778, 0.7924]], "relaxed_in": "r²SCAN+rVV10", "starting_structure": "a calculated one from the Alexandria database"}, "ground_state": {"method": "r²SCAN+rVV10", "program": "dft", "energy_above_hull_meV_per_atom": 172, "magnetic_order": "antiferromagnetic"}, "notes_on_the_results": {"notes": ["In the calculated order, spins are opposed in all of the Mn–Mn pairs at 4.67 Å and in all at 5.79 Å. The real crystal's pattern can be another.", "Spin–orbit coupling is added to the collinear state by second variation. In r²SCAN the spin moments within atomic spheres are Mn ±2.56 μB. Without spin–orbit coupling, and on a rough k-mesh, the gap is about 2.3 eV.", "The easiest direction comes out as b. Spins along [0.77 0 1] cost 0.129 meV per magnetic atom more, and along [−0.27 0 1], the hardest, 0.245. The barrier between the first two is K = 0.140 MJ/m³. In our tests on insulators semilocal functionals have missed by as much as this K, so which direction is easiest is in some doubt.", "In meV per magnetic atom, the energy along [0.77 0 1] less that along b is made of +0.126 from spin–orbit coupling in second variation and +0.003 from the dipolar fields between the atoms (without a sample's shape). Half the change in each element's spin–orbit energy is Mn +0.124, Se +0.007, O −0.005. That splits what two elements cause together equally between them, and would add up to the first part if second order were exact.", "Orbital moments are means over a site's atoms, projected on orthogonalised (Löwdin) atomic orbitals, in second variation, and positive where parallel to the atom's spin.", "The dipolar part is summed over the spin density of the run without spin–orbit coupling. It leaves out each atom's field on itself, taking an atom to be all the points that lie nearest to it. With touching spheres as the atoms, it would be +0.010 meV per magnetic atom, in place of +0.003.", "In its projected form, r²SCAN sees the spin density only along the direction that is being tested, so a tilt of the spins away from that direction has no exchange field.", "The finest k-mesh has 288 points, with a smearing of 0.05 eV. The directions are compared by their free energies at that smearing. The PAW data and the cutoff, of 594 eV, are the defaults of the DFT code.", "The remaining notes are on the crystal's structure and ground state.", "The crystal's relaxation moved far from the starting structure."]}, "run_times": {"this_property": ["r²SCAN single point (22 atoms, 36 k-points, spin-polarised): 20 s on 4 vCPUs (Intel Xeon).", "NumPy and SciPy, dipolar sum over the spin density: 17 s on 4 vCPUs (Intel Xeon).", "r²SCAN single point with force-theorem magnetic anisotropy, continued from the converged state, 2 runs (22 atoms, 36 k-points, spin-polarised): 79 s and 4.5 min (288-point k-mesh for the non-self-consistent bands) on 4 vCPUs (Intel Xeon).", "Together these used 26 vCPU-minutes."]}}